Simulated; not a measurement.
{"formula": "BaSr2Ag2", "space_group": "P4/mbm", "property": "optical response and colour of a metal", "method": {"name": "r²SCAN", "program": "dft", "known_error": "In our tests on 21 metals, its reflectance near 633 nm missed the measured one by 4 percentage points in the median, but by 19 to 28 in copper, TiN and AuAl₂, and in an earlier test by 38 in VN."}, "notes": ["The spectrum is that of independent particles, without local fields or spin–orbit coupling. The free electrons' damping isn't calculated, but taken as 0.1 eV. The transitions between bands are smeared by 0.1 eV, and their lifetimes, which would smooth peaks and dips, are left out.", "A reflectance is a flat surface's at normal incidence, and the colour is that of its mirror reflection in daylight. They and ε are means over polarisations. The film is free-standing and has that mean ε, and the sunlight is AM1.5G. The sphere is far smaller than the wavelength, and a value for a range is a mean over photon energy. The dip is the lowest clear local minimum from 390 to 750 nm, and its place is only rough.", "r²SCAN puts the filled d bands of Ag too high, so any transitions from them begin too low, in a true metal by some tenths of an eV.", "The lowest plasmon is taken as the first energy at which ε₁ rises through zero with an ε₂ under 2, or under 5 if that zero is sharp. The strongest peak of energy loss can lie far higher."], "values": {"unscreened_plasma_energy_of_free_electrons_eV": 2.11, "least_unscreened_plasma_energy_over_polarisations_eV": 1.98, "polarisation_of_plasmon_and_onset": "along c", "lowest_plasmon_eV": 4.07, "interband_onset_eV": null, "width_of_clear_window_above_plasmon_eV": 0.0, "reflectance_percent": {"450 nm": 58, "550 nm": 63, "633 nm": 60, "650 nm": 59}, "permittivity_at_633_nm": {"ε1": -6.3, "ε2": 13}, "dip_in_reflectance": {"wavelength_nm": 680, "reflectance_percent": 59}, "interband_ε2": {"0.5 eV": 70, "0.75 eV": 37, "1 eV": 30, "1.25 eV": 23, "1.5 eV": 15, "2 eV": 12, "3 eV": 3.8, "5 eV": 2.6}, "plasmonic_quality_−ε1/ε2_at_633_nm": 0.49, "colour_CIELAB": {"L*": 83, "a*": -2, "b*": 3, "C*": 4}, "sunlight_absorbed_by_an_opaque_piece_percent": 38, "daylight_through_a_10_nm_film_percent": 41, "width_of_hyperbolic_range_eV": 0.0, "absorption_of_a_small_sphere_in_water_um2_per_um3": {"400 to 700 nm": 42, "700 to 1350 nm": 7.1}, "mean_interband_ε2_from_800_to_2500_nm": 32}, "structure": {"cell": {"a": 8.639, "c": 4.838}, "sites": [["Ba", "2a", 0, 0, 0], ["Sr", "4h", 0.1641, 0.6641, 0.5], ["Ag", "4g", 0.3835, 0.8835, 0]], "relaxed_in": "r²SCAN", "starting_structure": "a calculated one from the Alexandria database"}, "ground_state": {"method": "r²SCAN", "program": "dft", "energy_above_hull_meV_per_atom": 29, "magnetic_order": "none"}, "notes_on_the_results": {"notes": ["The free electrons' plasma energy is 2.11 eV (2.0 across c and 2.3 along c). The plasmon is given for light polarised along c, where the crystal conducts best. That polarisation's ε₁ first rises through zero at 0.12 eV, but with an ε₂ of 368 that is too damped to count as a plasmon. The lowest zero that is sharp, or has little loss, is the plasmon at 4.07 eV. By axis, the lowest plasmons are: 7.88 eV (a zero at 4.46 eV is too damped) across c and 4.07 eV (a zero at 0.12 eV is too damped) along c.", "Up to 8 eV, the mean ε₂ of the transitions between bands has a local peak of 2.9 at 5.7 eV. For light polarised along c, the ε₂ of the transitions between bands is already over 1 at 0.3 eV, the lowest energy that is looked at, so no onset is given. It is over 1 at the plasmon, so no clear window, in which it would stay under 1, opens there.", "At 633 nm, depending on the polarisation, it reflects 59% across c and 62% along c, a contrast of 3 points.", "Between 0.5 and 5 eV, a small sphere of it in water absorbs with its most prominent peak at 3.56 eV, where its cross-section for each volume is 124 μm² per μm³ and ε is −2.6 + 2.5i for the polarisation that absorbs most. The sphere's plasmon needs ε₁ near −3.5 and a small ε₂.", "From 5.63 eV to 6.22 eV, ε₁ is negative for one polarisation and positive for another, and that is the widest of several such stretches. But to count as hyperbolic it has to be larger in size than ε₂ in both, and no such range is 0.05 eV wide. Within that stretch it comes nearest at 5.98 eV, where ε is −0.63 + 2.9i across c and 0.56 + 2.7i along c."]}, "run_times": {"this_property": ["r²SCAN single point with independent-particle optics (10 atoms, 160 k-points, 80-point k-mesh for the optics, 196 bands, k·p interpolation between the k-points): 93 s on 4 vCPUs (AMD EPYC)."]}}